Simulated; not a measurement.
{"material": "monolayer SnO on TaC(100)", "family": "contacts to monolayer semiconductors", "design": {"channel": "SnO", "contact": "TaC", "face": null}, "system": "monolayer SnO on TaC(100)", "channel": "SnO", "contact": "TaC", "contact_structure": "rock salt", "contact_face": "(100)", "method": "One unstrained sheet on a slab of the contact, relaxed in r²SCAN+rVV10 by our DFT code, with 0.1 eV of Gaussian smearing, from a structure that the learned potential PET-MAD had chosen and relaxed. The free sheet's HSE06 band edges, with spin–orbit shifts from r²SCAN in VASP, are placed by the electrostatic potential at the sheet's innermost atoms. The values are the cells' weighted mean.", "check_against_measurements": {"summary": "Against published spectra of 18 monolayers on clean conductors (such as those of Bruix et al.), hole barriers were 0.20 eV off (root mean square, and 0.64 at worst), and the change from one channel to another 0.13 eV off, while three monolayer transistors' electron barriers (Xing et al. and Liu et al.) were 0.16 to 0.63 eV under the calculated ones. The change from one contact to another is much less sure: in those spectra it was 0.23 eV off, no better than predicting no change (0.20), and in devices, mostly of thicker flakes that were calculated as one sheet, it was 0.34 eV off against 0.42, a gain that rests on one laboratory's series, with only 5 of 14 large calculated changes measured at half their size or more. One more measured contact gave no result, as its relaxation didn't settle. A later comparison, with one spectrum each of MoSSe, WSSe, PtTe₂, phosphorene, arsenene and PbI₂ (such as that of Sakano et al.), was worse: their hole barriers were 0.38 eV off (0.73 for phosphorene), and a change of channel 0.41 eV, against 0.73 for predicting none. Beyond those, only the dichalcogenides of Mo and W, PtSe₂, InSe and GaSe were compared. The other properties, the metallic compounds and most of the other contacts weren't.", "properties": {"electron barrier": {"bar": "missed, with an error of 0.23 eV in a change of contact in spectra, against 0.20 for predicting no change, though it met the bar in devices and, over all the spectra, for a change of channel", "least_change_taken_as_resolved": "0.45 eV"}, "hole barrier": {"bar": "missed, with an error of 0.23 eV in a change of contact in spectra, against 0.20 for predicting no change, though it met the bar in devices and, over all the spectra, for a change of channel", "least_change_taken_as_resolved": "0.45 eV"}}, "failed": {"a barrier's change between two contacts, against spectra": "an error in a change of 0.23 eV, against a bar of 0.40 and 0.20 for predicting no change, though it beat that against devices"}}, "limits": "This is an ideal, clean and static contact to an undoped sheet, unlike a metal that is evaporated straight onto one. The free sheet's edges are moved rigidly, which leaves out the contact's screening of the gap and the mixing of their states. Barriers read from transistors can be far lower. Only pure Fe, Co and Ni have spin, and no charge density wave is looked for, though a contact's free top layer can relax into one. The sheet can shift one thin slab's work function by up to about 0.3 eV.", "caution": "Some of these results are doubtful; see the notes after them.", "definitions": "The electron barrier is the sheet's conduction edge less the Fermi level, and the hole barrier the Fermi level less its valence edge. The spacing is between the two facing planes of atoms. The work of separation parts the two without letting either relax.", "free_sheet": {"structure": "litharge type", "lattice_A": [3.755, 3.755], "ionisation_energy_eV": 6.131, "electron_affinity_eV": 2.143}, "values": {"electron_barrier_eV": 1.284, "hole_barrier_eV": 2.705, "work_function_of_slab_underside_eV": 3.624, "vacuum_level_change_on_adding_sheet_eV": -0.179, "rigid_work_of_separation_J_per_m2": 0.715, "spacing_between_outer_planes_A": 2.984}, "cells": [{"contact_thickness": "4 planes", "contact_strains": [-0.008, -0.008], "area_A2": 126.89, "weight": 0.5, "values": {"electron_barrier_eV": 1.246, "hole_barrier_eV": 2.743, "work_function_of_slab_underside_eV": 3.608, "vacuum_level_change_on_adding_sheet_eV": -0.201, "rigid_work_of_separation_J_per_m2": 0.666, "spacing_between_outer_planes_A": 3.03}, "largest_force_eV_per_A": 0.027, "structure_from_learned_potential": {"cell_A": [[11.265, 0.0, 0.0], [0.0, 11.265, 0.0], [0.0, 0.0, 26.617]], "symbols": ["Sn", "Sn", "O", "O", "Sn", "Sn", "O", "O", "Sn", "Sn", "O", "O", "Sn", "Sn", "O", "O", "Sn", "Sn", "O", "O", "Sn", "Sn", "O", "O", "Sn", "Sn", "O", "O", "Sn", "Sn", "O", "O", "Sn", "Sn", "O", "O", "Ta", "Ta", "Ta", "Ta", "Ta", "Ta", "Ta", "Ta", "Ta", "Ta", "Ta", "Ta", "Ta", "C", "C", "C", "C", "C", "C", "C", "C", "C", "C", "C", "C", "C", "Ta", "Ta", "Ta", "Ta", "Ta", "Ta", "Ta", "Ta", "Ta", "Ta", "Ta", "Ta", "Ta", "C", "C", "C", "C", "C", "C", "C", "C", "C", "C", "C", "C", "C", "Ta", "Ta", "Ta", "Ta", "Ta", "Ta", "Ta", "Ta", "Ta", "Ta", "Ta", "Ta", "Ta", "C", "C", "C", "C", "C", "C", "C", "C", "C", "C", "C", "C", "C", "Ta", "Ta", "Ta", "Ta", "Ta", "Ta", "Ta", "Ta", "Ta", "Ta", "Ta", "Ta", "Ta", "C", "C", "C", "C", "C", "C", "C", "C", "C", "C", "C", "C", "C"], "positions_A": [[3.506, 4.49, 19.212], [5.556, 6.418, 17.131], [3.509, 6.324, 18.029], [5.539, 4.548, 18.307], [3.569, 8.148, 19.443], [5.548, 10.036, 17.136], [3.676, 10.059, 18.325], [5.496, 8.115, 18.443], [3.634, 12.101, 19.21], [5.579, 14.022, 16.96], [3.607, 14.023, 17.891], [5.459, 12.084, 18.016], [7.449, 4.435, 19.427], [9.208, 6.418, 17.14], [7.486, 6.36, 18.419], [9.285, 4.374, 18.028], [7.375, 8.228, 19.617], [9.185, 10.05, 17.132], [7.257, 10.099, 18.43], [9.25, 8.345, 18.432], [7.286, 12.031, 19.43], [9.161, 13.705, 16.968], [7.364, 13.868, 18.203], [9.194, 11.926, 18.316], [11.11, 4.352, 19.223], [12.838, 6.441, 16.983], [11.065, 6.396, 18.354], [12.844, 4.46, 17.905], [11.169, 8.317, 19.448], [13.162, 10.022, 16.974], [11.222, 10.149, 18.02], [12.996, 8.237, 18.22], [11.237, 11.972, 19.21], [13.004, 13.866, 16.783], [11.134, 13.701, 17.889], [13.164, 12.001, 17.895], [0.872, 6.923, 13.684], [2.595, 9.538, 13.687], [-0.007, -0.004, 13.644], [1.734, 2.598, 13.718], [3.476, 5.2, 13.645], [5.204, 7.781, 13.67], [6.917, 10.393, 13.67], [4.338, 0.856, 13.644], [6.059, 3.461, 13.686], [7.816, 6.068, 13.668], [9.529, 8.68, 13.67], [8.675, 1.736, 13.686], [10.398, 4.341, 13.645], [7.366, 8.231, 13.856], [9.094, 10.842, 13.841], [6.498, 1.283, 13.862], [8.234, 3.914, 13.863], [9.975, 6.502, 13.841], [0.418, 9.099, 13.864], [2.166, 0.433, 13.862], [10.832, 2.166, 13.861], [1.3, 4.765, 13.862], [3.048, 7.363, 13.862], [4.754, 9.96, 13.844], [3.9, 3.031, 13.861], [5.637, 5.62, 13.845], [9.965, 6.499, 11.496], [0.433, 9.098, 11.496], [9.098, 10.831, 11.496], [10.831, 2.166, 11.496], [1.3, 4.766, 11.496], [3.033, 7.365, 11.496], [4.766, 9.965, 11.496], [2.166, 0.433, 11.496], [3.899, 3.033, 11.496], [5.632, 5.632, 11.496], [7.365, 8.232, 11.496], [6.499, 1.3, 11.496], [8.232, 3.899, 11.496], [5.199, 7.799, 11.603], [6.932, 10.398, 11.603], [4.332, 0.866, 11.603], [6.066, 3.466, 11.603], [7.799, 6.066, 11.603], [9.532, 8.665, 11.603], [0.0, 0.0, 11.603], [8.665, 1.733, 11.603], [10.398, 4.332, 11.603], [0.866, 6.932, 11.603], [2.6, 9.532, 11.603], [1.733, 2.6, 11.603], [3.466, 5.199, 11.603], [7.799, 6.066, 9.391], [9.532, 8.665, 9.391], [6.932, 10.398, 9.391], [8.665, 1.733, 9.391], [10.398, 4.332, 9.391], [0.866, 6.932, 9.391], [2.6, 9.532, 9.391], [0.0, 11.265, 9.391], [1.733, 2.6, 9.391], [3.466, 5.199, 9.391], [5.199, 7.799, 9.391], [4.332, 0.866, 9.391], [6.066, 3.466, 9.391], [3.033, 7.365, 9.272], [4.766, 9.965, 9.272], [2.166, 0.433, 9.272], [3.899, 3.033, 9.272], [5.632, 5.632, 9.272], [7.365, 8.232, 9.272], [9.098, 10.831, 9.272], [6.499, 1.3, 9.272], [8.232, 3.899, 9.272], [9.965, 6.499, 9.272], [0.433, 9.098, 9.272], [10.831, 2.166, 9.272], [1.3, 4.766, 9.272], [5.632, 5.632, 7.221], [7.365, 8.232, 7.221], [4.766, 9.965, 7.221], [6.499, 1.3, 7.221], [8.232, 3.899, 7.221], [9.965, 6.499, 7.221], [0.433, 9.098, 7.221], [9.098, 10.831, 7.221], [10.831, 2.166, 7.221], [1.3, 4.766, 7.221], [3.033, 7.365, 7.221], [2.166, 0.433, 7.221], [3.899, 3.033, 7.221], [0.866, 6.932, 7.0], [2.6, 9.532, 7.0], [0.0, 0.0, 7.0], [1.733, 2.6, 7.0], [3.466, 5.199, 7.0], [5.199, 7.799, 7.0], [6.932, 10.398, 7.0], [4.332, 0.866, 7.0], [6.066, 3.466, 7.0], [7.799, 6.066, 7.0], [9.532, 8.665, 7.0], [8.665, 1.733, 7.0], [10.398, 4.332, 7.0]]}, "structure_after_dft": {"cell_A": [[11.265, 0.0, 0.0], [0.0, 11.265, 0.0], [0.0, 0.0, 26.617]], "symbols": ["Sn", "Sn", "O", "O", "Sn", "Sn", "O", "O", "Sn", "Sn", "O", "O", "Sn", "Sn", "O", "O", "Sn", "Sn", "O", "O", "Sn", "Sn", "O", "O", "Sn", "Sn", "O", "O", "Sn", "Sn", "O", "O", "Sn", "Sn", "O", "O", "Ta", "Ta", "Ta", "Ta", "Ta", "Ta", "Ta", "Ta", "Ta", "Ta", "Ta", "Ta", "Ta", "C", "C", "C", "C", "C", "C", "C", "C", "C", "C", "C", "C", "C", "Ta", "Ta", "Ta", "Ta", "Ta", "Ta", "Ta", "Ta", "Ta", "Ta", "Ta", "Ta", "Ta", "C", "C", "C", "C", "C", "C", "C", "C", "C", "C", "C", "C", "C", "Ta", "Ta", "Ta", "Ta", "Ta", "Ta", "Ta", "Ta", "Ta", "Ta", "Ta", "Ta", "Ta", "C", "C", "C", "C", "C", "C", "C", "C", "C", "C", "C", "C", "C", "Ta", "Ta", "Ta", "Ta", "Ta", "Ta", "Ta", "Ta", "Ta", "Ta", "Ta", "Ta", "Ta", "C", "C", "C", "C", "C", "C", "C", "C", "C", "C", "C", "C", "C"], "positions_A": [[3.526, 4.527, 19.049], [5.588, 6.415, 16.946], [3.506, 6.306, 17.815], [5.562, 4.565, 18.15], [3.566, 8.139, 19.236], [5.558, 10.021, 16.947], [3.707, 10.046, 18.149], [5.505, 8.081, 18.29], [3.669, 12.081, 19.048], [5.558, 14.028, 16.774], [3.613, 14.051, 17.774], [5.447, 12.102, 17.814], [7.468, 4.423, 19.238], [9.195, 6.446, 16.953], [7.529, 6.364, 18.296], [9.302, 4.365, 17.819], [7.373, 8.234, 19.471], [9.163, 10.05, 16.952], [7.221, 10.104, 18.293], [9.246, 8.388, 18.3], [7.28, 12.044, 19.237], [9.189, 13.703, 16.775], [7.373, 13.866, 17.973], [9.187, 11.901, 18.153], [11.08, 4.383, 19.054], [12.842, 6.418, 16.778], [11.044, 6.42, 18.161], [12.82, 4.472, 17.776], [11.186, 8.328, 19.243], [13.168, 10.047, 16.776], [11.243, 10.16, 17.818], [13.007, 8.234, 17.977], [11.222, 11.939, 19.051], [13.005, 13.866, 16.681], [11.134, 13.679, 17.775], [13.192, 11.993, 17.774], [0.881, 6.923, 13.77], [2.585, 9.541, 13.771], [-0.007, 0.0, 13.709], [1.733, 2.6, 13.772], [3.473, 5.199, 13.709], [5.206, 7.789, 13.73], [6.922, 10.391, 13.731], [4.332, 0.859, 13.709], [6.057, 3.452, 13.771], [7.808, 6.072, 13.73], [9.524, 8.674, 13.731], [8.675, 1.747, 13.77], [10.399, 4.34, 13.709], [7.365, 8.232, 13.918], [9.094, 10.842, 13.861], [6.502, 1.286, 13.908], [8.229, 3.913, 13.908], [9.976, 6.503, 13.861], [0.419, 9.095, 13.908], [2.166, 0.438, 13.88], [10.836, 2.166, 13.88], [1.299, 4.762, 13.88], [3.046, 7.368, 13.908], [4.754, 9.961, 13.861], [3.895, 3.033, 13.88], [5.636, 5.621, 13.861], [9.965, 6.499, 11.556], [0.433, 9.098, 11.556], [9.098, 10.831, 11.556], [10.831, 2.166, 11.556], [1.3, 4.766, 11.556], [3.033, 7.365, 11.556], [4.766, 9.965, 11.556], [2.166, 0.433, 11.556], [3.899, 3.033, 11.556], [5.632, 5.632, 11.556], [7.365, 8.232, 11.556], [6.499, 1.3, 11.556], [8.232, 3.899, 11.556], [5.199, 7.799, 11.668], [6.932, 10.398, 11.668], [4.332, 0.866, 11.668], [6.066, 3.466, 11.668], [7.799, 6.066, 11.668], [9.532, 8.665, 11.668], [0.0, 0.0, 11.668], [8.665, 1.733, 11.668], [10.398, 4.332, 11.668], [0.866, 6.932, 11.668], [2.6, 9.532, 11.668], [1.733, 2.6, 11.668], [3.466, 5.199, 11.668], [7.799, 6.066, 9.468], [9.532, 8.665, 9.468], [6.932, 10.398, 9.468], [8.665, 1.733, 9.468], [10.398, 4.332, 9.468], [0.866, 6.932, 9.468], [2.6, 9.532, 9.468], [0.0, 11.265, 9.468], [1.733, 2.6, 9.468], [3.466, 5.199, 9.468], [5.199, 7.799, 9.468], [4.332, 0.866, 9.468], [6.066, 3.466, 9.468], [3.033, 7.365, 9.324], [4.766, 9.965, 9.324], [2.166, 0.433, 9.324], [3.899, 3.033, 9.324], [5.632, 5.632, 9.324], [7.365, 8.232, 9.324], [9.098, 10.831, 9.324], [6.499, 1.3, 9.324], [8.232, 3.899, 9.324], [9.965, 6.499, 9.324], [0.433, 9.098, 9.324], [10.831, 2.166, 9.324], [1.3, 4.766, 9.324], [5.632, 5.632, 7.282], [7.365, 8.232, 7.282], [4.766, 9.965, 7.282], [6.499, 1.3, 7.282], [8.232, 3.899, 7.282], [9.965, 6.499, 7.282], [0.433, 9.098, 7.282], [9.098, 10.831, 7.282], [10.831, 2.166, 7.282], [1.3, 4.766, 7.282], [3.033, 7.365, 7.282], [2.166, 0.433, 7.282], [3.899, 3.033, 7.282], [0.866, 6.932, 7.085], [2.6, 9.532, 7.085], [0.0, 0.0, 7.085], [1.733, 2.6, 7.085], [3.466, 5.199, 7.085], [5.199, 7.799, 7.085], [6.932, 10.398, 7.085], [4.332, 0.866, 7.085], [6.066, 3.466, 7.085], [7.799, 6.066, 7.085], [9.532, 8.665, 7.085], [8.665, 1.733, 7.085], [10.398, 4.332, 7.085]]}}, {"contact_thickness": "5 planes", "contact_strains": [-0.008, -0.008], "area_A2": 126.89, "weight": 0.5, "values": {"electron_barrier_eV": 1.322, "hole_barrier_eV": 2.666, "work_function_of_slab_underside_eV": 3.64, "vacuum_level_change_on_adding_sheet_eV": -0.157, "rigid_work_of_separation_J_per_m2": 0.764, "spacing_between_outer_planes_A": 2.938}, "largest_force_eV_per_A": 0.011, "structure_from_learned_potential": {"cell_A": [[11.265, 0.0, 0.0], [0.0, 11.265, 0.0], [0.0, 0.0, 28.859]], "symbols": ["Sn", "Sn", "O", "O", "Sn", "Sn", "O", "O", "Sn", "Sn", "O", "O", "Sn", "Sn", "O", "O", "Sn", "Sn", "O", "O", "Sn", "Sn", "O", "O", "Sn", "Sn", "O", "O", "Sn", "Sn", "O", "O", "Sn", "Sn", "O", "O", "Ta", "Ta", "Ta", "Ta", "Ta", "Ta", "Ta", "Ta", "Ta", "Ta", "Ta", "Ta", "Ta", "C", "C", "C", "C", "C", "C", "C", "C", "C", "C", "C", "C", "C", "Ta", "Ta", "Ta", "Ta", "Ta", "Ta", "Ta", "Ta", "Ta", "Ta", "Ta", "Ta", "Ta", "C", "C", "C", "C", "C", "C", "C", "C", "C", "C", "C", "C", "C", "Ta", "Ta", "Ta", "Ta", "Ta", "Ta", "Ta", "Ta", "Ta", "Ta", "Ta", "Ta", "Ta", "C", "C", "C", "C", "C", "C", "C", "C", "C", "C", "C", "C", "C", "Ta", "Ta", "Ta", "Ta", "Ta", "Ta", "Ta", "Ta", "Ta", "Ta", "Ta", "Ta", "Ta", "C", "C", "C", "C", "C", "C", "C", "C", "C", "C", "C", "C", "C", "Ta", "Ta", "Ta", "Ta", "Ta", "Ta", "Ta", "Ta", "Ta", "Ta", "Ta", "Ta", "Ta", "C", "C", "C", "C", "C", "C", "C", "C", "C", "C", "C", "C", "C"], "positions_A": [[9.971, 6.468, 21.859], [11.783, 8.273, 19.363], [9.855, 8.334, 20.666], [11.851, 6.587, 20.687], [9.896, 10.266, 21.662], [11.761, 11.946, 19.195], [9.982, 12.11, 20.446], [11.793, 10.152, 20.528], [10.065, 13.935, 21.68], [11.81, 15.926, 19.384], [10.091, 15.859, 20.671], [11.896, 13.883, 20.252], [13.78, 6.561, 21.683], [15.771, 8.261, 19.201], [13.827, 8.382, 20.236], [15.612, 6.483, 20.452], [13.834, 10.203, 21.43], [15.605, 12.106, 19.014], [13.731, 11.933, 20.114], [15.766, 10.238, 20.124], [13.71, 13.853, 21.455], [15.447, 15.943, 19.224], [13.675, 15.907, 20.592], [15.438, 13.958, 20.139], [17.441, 6.394, 21.68], [19.418, 8.277, 19.369], [17.553, 8.304, 20.554], [19.36, 6.35, 20.669], [17.5, 10.34, 21.444], [19.448, 12.271, 19.213], [17.467, 12.263, 20.132], [19.333, 10.332, 20.256], [17.36, 13.983, 21.468], [19.421, 15.897, 19.387], [17.372, 15.814, 20.287], [19.405, 14.037, 20.593], [0.864, 6.947, 15.913], [2.593, 9.528, 15.88], [0.01, 0.003, 15.929], [1.733, 2.607, 15.882], [3.471, 5.189, 15.924], [5.194, 7.805, 15.929], [6.938, 10.388, 15.881], [4.334, 0.864, 15.959], [6.076, 3.467, 15.883], [7.804, 6.048, 15.91], [9.516, 8.66, 15.912], [8.658, 1.727, 15.926], [10.416, 4.335, 15.91], [7.353, 8.228, 16.091], [9.098, 10.814, 16.111], [6.5, 1.298, 16.11], [8.236, 3.887, 16.092], [9.965, 6.497, 16.104], [0.429, 9.109, 16.091], [2.168, 0.432, 16.11], [10.834, 2.182, 16.111], [1.311, 4.768, 16.09], [3.016, 7.365, 16.112], [4.766, 9.964, 16.11], [3.9, 3.03, 16.11], [5.649, 5.629, 16.11], [9.965, 6.499, 13.762], [0.433, 9.098, 13.762], [9.098, 10.831, 13.762], [10.831, 2.166, 13.762], [1.3, 4.766, 13.762], [3.033, 7.365, 13.762], [4.766, 9.965, 13.762], [2.166, 0.433, 13.762], [3.899, 3.033, 13.762], [5.632, 5.632, 13.762], [7.365, 8.232, 13.762], [6.499, 1.3, 13.762], [8.232, 3.899, 13.762], [5.199, 7.799, 13.819], [6.932, 10.398, 13.819], [4.332, 0.866, 13.819], [6.066, 3.466, 13.819], [7.799, 6.066, 13.819], [9.532, 8.665, 13.819], [0.0, 0.0, 13.819], [8.665, 1.733, 13.819], [10.398, 4.332, 13.819], [0.866, 6.932, 13.819], [2.6, 9.532, 13.819], [1.733, 2.6, 13.819], [3.466, 5.199, 13.819], [7.799, 6.066, 11.55], [9.532, 8.665, 11.55], [6.932, 10.398, 11.55], [8.665, 1.733, 11.55], [10.398, 4.332, 11.55], [0.866, 6.932, 11.55], [2.6, 9.532, 11.55], [0.0, 11.265, 11.55], [1.733, 2.6, 11.55], [3.466, 5.199, 11.55], [5.199, 7.799, 11.55], [4.332, 0.866, 11.55], [6.066, 3.466, 11.55], [3.033, 7.365, 11.564], [4.766, 9.965, 11.564], [2.166, 0.433, 11.564], [3.899, 3.033, 11.564], [5.632, 5.632, 11.564], [7.365, 8.232, 11.564], [9.098, 10.831, 11.564], [6.499, 1.3, 11.564], [8.232, 3.899, 11.564], [9.965, 6.499, 11.564], [0.433, 9.098, 11.564], [10.831, 2.166, 11.564], [1.3, 4.766, 11.564], [5.632, 5.632, 9.38], [7.365, 8.232, 9.38], [4.766, 9.965, 9.38], [6.499, 1.3, 9.38], [8.232, 3.899, 9.38], [9.965, 6.499, 9.38], [0.433, 9.098, 9.38], [9.098, 10.831, 9.38], [10.831, 2.166, 9.38], [1.3, 4.766, 9.38], [3.033, 7.365, 9.38], [2.166, 0.433, 9.38], [3.899, 3.033, 9.38], [0.866, 6.932, 9.294], [2.6, 9.532, 9.294], [0.0, 0.0, 9.294], [1.733, 2.6, 9.294], [3.466, 5.199, 9.294], [5.199, 7.799, 9.294], [6.932, 10.398, 9.294], [4.332, 0.866, 9.294], [6.066, 3.466, 9.294], [7.799, 6.066, 9.294], [9.532, 8.665, 9.294], [8.665, 1.733, 9.294], [10.398, 4.332, 9.294], [3.466, 5.199, 7.228], [5.199, 7.799, 7.228], [2.6, 9.532, 7.228], [4.332, 0.866, 7.228], [6.066, 3.466, 7.228], [7.799, 6.066, 7.228], [9.532, 8.665, 7.228], [6.932, 10.398, 7.228], [8.665, 1.733, 7.228], [10.398, 4.332, 7.228], [0.866, 6.932, 7.228], [0.0, 0.0, 7.228], [1.733, 2.6, 7.228], [9.965, 6.499, 7.0], [0.433, 9.098, 7.0], [9.098, 10.831, 7.0], [10.831, 2.166, 7.0], [1.3, 4.766, 7.0], [3.033, 7.365, 7.0], [4.766, 9.965, 7.0], [2.166, 0.433, 7.0], [3.899, 3.033, 7.0], [5.632, 5.632, 7.0], [7.365, 8.232, 7.0], [6.499, 1.3, 7.0], [8.232, 3.899, 7.0]]}, "structure_after_dft": {"cell_A": [[11.265, 0.0, 0.0], [0.0, 11.265, 0.0], [0.0, 0.0, 28.859]], "symbols": ["Sn", "Sn", "O", "O", "Sn", "Sn", "O", "O", "Sn", "Sn", "O", "O", "Sn", "Sn", "O", "O", "Sn", "Sn", "O", "O", "Sn", "Sn", "O", "O", "Sn", "Sn", "O", "O", "Sn", "Sn", "O", "O", "Sn", "Sn", "O", "O", "Ta", "Ta", "Ta", "Ta", "Ta", "Ta", "Ta", "Ta", "Ta", "Ta", "Ta", "Ta", "Ta", "C", "C", "C", "C", "C", "C", "C", "C", "C", "C", "C", "C", "C", "Ta", "Ta", "Ta", "Ta", "Ta", "Ta", "Ta", "Ta", "Ta", "Ta", "Ta", "Ta", "Ta", "C", "C", "C", "C", "C", "C", "C", "C", "C", "C", "C", "C", "C", "Ta", "Ta", "Ta", "Ta", "Ta", "Ta", "Ta", "Ta", "Ta", "Ta", "Ta", "Ta", "Ta", "C", "C", "C", "C", "C", "C", "C", "C", "C", "C", "C", "C", "C", "Ta", "Ta", "Ta", "Ta", "Ta", "Ta", "Ta", "Ta", "Ta", "Ta", "Ta", "Ta", "Ta", "C", "C", "C", "C", "C", "C", "C", "C", "C", "C", "C", "C", "C", "Ta", "Ta", "Ta", "Ta", "Ta", "Ta", "Ta", "Ta", "Ta", "Ta", "Ta", "Ta", "Ta", "C", "C", "C", "C", "C", "C", "C", "C", "C", "C", "C", "C", "C"], "positions_A": [[9.978, 6.469, 21.641], [11.78, 8.246, 19.093], [9.833, 8.323, 20.431], [11.847, 6.613, 20.465], [9.892, 10.251, 21.387], [11.78, 11.92, 18.944], [9.979, 12.089, 20.158], [11.79, 10.101, 20.283], [10.068, 13.912, 21.424], [11.769, 15.923, 19.119], [10.137, 15.853, 20.498], [11.901, 13.847, 19.972], [13.782, 6.548, 21.407], [15.791, 8.267, 18.95], [13.857, 8.383, 19.958], [15.613, 6.461, 20.159], [13.823, 10.15, 21.204], [15.609, 12.1, 18.868], [13.725, 11.902, 19.948], [15.799, 10.217, 19.951], [13.667, 13.875, 21.218], [15.432, 15.92, 18.951], [13.626, 15.913, 20.318], [15.413, 13.975, 19.956], [17.442, 6.372, 21.409], [19.433, 8.25, 19.094], [17.59, 8.274, 20.314], [19.376, 6.308, 20.467], [17.551, 10.312, 21.212], [19.434, 12.279, 18.953], [17.485, 12.288, 19.957], [19.313, 10.336, 19.958], [17.388, 14.033, 21.226], [19.451, 15.913, 19.119], [17.368, 15.795, 19.974], [19.431, 14.067, 20.342], [0.856, 6.954, 16.0], [2.592, 9.534, 15.96], [0.015, 0.023, 16.042], [1.735, 2.608, 15.96], [3.488, 5.183, 16.04], [5.177, 7.811, 16.041], [6.93, 10.39, 15.961], [4.334, 0.866, 16.028], [6.075, 3.465, 15.961], [7.807, 6.049, 15.992], [9.511, 8.656, 15.994], [8.651, 1.711, 16.04], [10.416, 4.342, 15.997], [7.348, 8.228, 16.117], [9.099, 10.814, 16.168], [6.493, 1.299, 16.138], [8.236, 3.884, 16.118], [9.964, 6.499, 16.175], [0.428, 9.117, 16.118], [2.174, 0.435, 16.137], [10.832, 2.185, 16.17], [1.316, 4.772, 16.119], [3.014, 7.365, 16.168], [4.765, 9.97, 16.138], [3.9, 3.025, 16.137], [5.65, 5.632, 16.17], [9.965, 6.499, 13.871], [0.433, 9.098, 13.871], [9.098, 10.831, 13.871], [10.831, 2.166, 13.871], [1.3, 4.766, 13.871], [3.033, 7.365, 13.871], [4.766, 9.965, 13.871], [2.166, 0.433, 13.871], [3.899, 3.033, 13.871], [5.632, 5.632, 13.871], [7.365, 8.232, 13.871], [6.499, 1.3, 13.871], [8.232, 3.899, 13.871], [5.199, 7.799, 13.858], [6.932, 10.398, 13.858], [4.332, 0.866, 13.858], [6.066, 3.466, 13.858], [7.799, 6.066, 13.858], [9.532, 8.665, 13.858], [0.0, 0.0, 13.858], [8.665, 1.733, 13.858], [10.398, 4.332, 13.858], [0.866, 6.932, 13.858], [2.6, 9.532, 13.858], [1.733, 2.6, 13.858], [3.466, 5.199, 13.858], [7.799, 6.066, 11.615], [9.532, 8.665, 11.615], [6.932, 10.398, 11.615], [8.665, 1.733, 11.615], [10.398, 4.332, 11.615], [0.866, 6.932, 11.615], [2.6, 9.532, 11.615], [0.0, 11.265, 11.615], [1.733, 2.6, 11.615], [3.466, 5.199, 11.615], [5.199, 7.799, 11.615], [4.332, 0.866, 11.615], [6.066, 3.466, 11.615], [3.033, 7.365, 11.632], [4.766, 9.965, 11.632], [2.166, 0.433, 11.632], [3.899, 3.033, 11.632], [5.632, 5.632, 11.632], [7.365, 8.232, 11.632], [9.098, 10.831, 11.632], [6.499, 1.3, 11.632], [8.232, 3.899, 11.632], [9.965, 6.499, 11.632], [0.433, 9.098, 11.632], [10.831, 2.166, 11.632], [1.3, 4.766, 11.632], [5.632, 5.632, 9.407], [7.365, 8.232, 9.407], [4.766, 9.965, 9.407], [6.499, 1.3, 9.407], [8.232, 3.899, 9.407], [9.965, 6.499, 9.407], [0.433, 9.098, 9.407], [9.098, 10.831, 9.407], [10.831, 2.166, 9.407], [1.3, 4.766, 9.407], [3.033, 7.365, 9.407], [2.166, 0.433, 9.407], [3.899, 3.033, 9.407], [0.866, 6.932, 9.387], [2.6, 9.532, 9.387], [0.0, 0.0, 9.387], [1.733, 2.6, 9.387], [3.466, 5.199, 9.387], [5.199, 7.799, 9.387], [6.932, 10.398, 9.387], [4.332, 0.866, 9.387], [6.066, 3.466, 9.387], [7.799, 6.066, 9.387], [9.532, 8.665, 9.387], [8.665, 1.733, 9.387], [10.398, 4.332, 9.387], [3.466, 5.199, 7.289], [5.199, 7.799, 7.289], [2.6, 9.532, 7.289], [4.332, 0.866, 7.289], [6.066, 3.466, 7.289], [7.799, 6.066, 7.289], [9.532, 8.665, 7.289], [6.932, 10.398, 7.289], [8.665, 1.733, 7.289], [10.398, 4.332, 7.289], [0.866, 6.932, 7.289], [0.0, 0.0, 7.289], [1.733, 2.6, 7.289], [9.965, 6.499, 7.083], [0.433, 9.098, 7.083], [9.098, 10.831, 7.083], [10.831, 2.166, 7.083], [1.3, 4.766, 7.083], [3.033, 7.365, 7.083], [4.766, 9.965, 7.083], [2.166, 0.433, 7.083], [3.899, 3.033, 7.083], [5.632, 5.632, 7.083], [7.365, 8.232, 7.083], [6.499, 1.3, 7.083], [8.232, 3.899, 7.083]]}}], "notes_on_the_results": {"notes": ["some of the sheet's atoms lie about a bond's length from the contact's, so mixed states may lie in its gap"]}, "run_times": ["starting structure from the learned potential PET-MAD, 2 runs (140 to 166 atoms): 146 to 159 s each on 16 vCPUs (AMD EPYC).", "r²SCAN+rVV10 relaxation in our DFT code, 2 runs (140 to 166 atoms): 366 to 731 s each on 60 vCPUs (AMD EPYC).", "r²SCAN+rVV10 single point in our DFT code, 2 runs (140 to 166 atoms): 128 to 211 s each on 60 vCPUs (AMD EPYC).", "r²SCAN+rVV10 single points on the whole and its two parts in our DFT code, 2 runs (140 to 166 atoms): 160 to 220 s each on 60 vCPUs (AMD EPYC)."]}